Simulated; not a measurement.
{"formula": "Sr2IrPdAl4", "space_group": "Amm2", "property": "plasma frequency and Fermi velocity", "method": {"name": "r²SCAN", "program": "The DFT code and BoltzTraP2 26.3.1", "known_error": "In our tests on 28 metals, its plasma frequencies missed the measured ones by 13% in the median and were mostly too high, most of all in the magnets Fe and FeSn, at 1.7 and 2.6 times the measured."}, "notes": ["BoltzTraP2 interpolated the bands from 509 irreducible k-points. The sums over the Fermi surface are at 300 K, without spin–orbit coupling. The plasma frequency is Drude's, unscreened. All electrons are taken to have one mean free path λ, which isn't calculated. Correlations that make electrons heavier are left out."], "structure": {"cell": {"a": 7.356, "b": 4.241, "c": 11.462}, "sites": [["Sr", "2a", 0, 0, 0], ["Sr", "2b", 0.5, 0, 0.0955], ["Ir", "2a", 0, 0, 0.2666], ["Pd", "2b", 0.5, 0, 0.8283], ["Al", "4c", 0.1841, 0, 0.732], ["Al", "4c", 0.3076, 0, 0.3641]], "relaxed_in": "r²SCAN", "starting_structure": "a calculated one from the Open Quantum Materials Database"}, "values": {"plasma_frequency_eV": 3.87, "rms_fermi_velocity_1e5_m_per_s": 5.29, "resistivity_times_mean_free_path_1e-16_ohm_m2": 18.6, "lowest_plasma_frequency_eV": 2.9, "highest_plasma_frequency_eV": 4.6, "resistivity_times_mean_free_path_along_best_axis_1e-16_ohm_m2": 14.0, "resistivity_times_mean_free_path_along_worst_axis_1e-16_ohm_m2": 27.5}, "ground_state": {"method": "r²SCAN", "program": "dft", "energy_above_hull_meV_per_atom": 1, "magnetic_order": "none"}, "notes_on_the_results": {"notes": ["The plasma frequency is 4.60 eV along b, 3.92 along a and 2.90 along c, with a root mean square of 3.87. On their own k-mesh, these sums have 0.46 states per eV and atom at the Fermi level.", "The resistivity times λ is 14.0 × 10⁻¹⁶ Ω m² along b, 18.9 along a and 27.5 along c, with a harmonic mean of 18.6."]}, "run_times": {"this_property": ["r²SCAN single point with band energies (8 atoms, 240 k-points, bands at 83 k-points): 24 s on 4 vCPUs (AMD EPYC).", "r²SCAN single point with band energies, 4 runs (8 atoms, 240 k-points): from 17 s (bands at 228 k-points) to 21 s (bands at 320 k-points) on 16 vCPUs (AMD EPYC), summing to 79 s.", "BoltzTraP2, band interpolation and Boltzmann transport, 3 runs (8 atoms, 5 bands): from 9 s (83 irreducible k-points) to 9 s (509 irreducible k-points) on 4 vCPUs (AMD EPYC), summing to 27 s.", "Together these used 24 vCPU-minutes."]}}